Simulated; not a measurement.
{"material": "Fm-3m Rh₂P(100) on Im-3m Cs(100)", "family": "joints between two conductors", "design": {"substrate": "Cs", "film": "Rh2P", "fit": 1}, "method": "One abrupt interface between two stoichiometric slabs in vacuum, at 0 K, with the film strained to the substrate. Each crystal was relaxed beforehand in r²SCAN+rVV10 in VASP. The learned potential PET-MAD ranked its faces and endings, and with D3 chose the arrangement, and but for a ferromagnet set the film's thinning and inner displacements and each slab's far face, which DFT holds as they are. r²SCAN+rVV10 in our DFT code (PAW, 480 eV, dipole correction) relaxed up to 6 Å on each side of the interface, and the same atoms of each slab alone, for up to three pairs of endings. The values are those of the pair with the highest work of separation less what its two cuts cost in the potential.", "check_against_measurements": {"summary": "The works were compared with published values for 30 pairs. The 6 pairs of solid elements, whose values rest on estimated surface energies, were 0.27 J/m² off (root mean square), but the 24 of a metal on a carbide, nitride or boride, mostly measured as liquid drops and then raised by 28% (the median by which the solid metals' calculated surface energies exceed their liquids' measured surface tensions), were 1.3 J/m² too high on average, and their differences hardly beat predicting none (1.15 against 1.26 J/m²). The work functions of 41 faces, nearly all of elements, were 0.31 eV off, and 0.11 eV too low on average. Works between other compounds, and the distance, are unchecked. About a fifth of the library was added after this comparison: most of its magnets, ordered alloys and semimetals, every crystal of over 24 atoms, and those with Pr, Nd or a noble gas.", "properties": {"work of separation": {"bar": "missed, with an error in a change of 1.18 J/m², against a bar of 0.45 and 1.44 for predicting no change", "least_change_taken_as_resolved": "1.45 J/m²"}, "contact potential": {"bar": "missed, with an error in a change of 0.41 eV, against a bar of 0.30 and 0.82 for predicting no change", "least_change_taken_as_resolved": "0.45 eV"}}}, "known_limit": "Where a line on other endings gives only their values, their warnings weren't printed. Such an ending may have a field, charge in its bands, next to no gap or rearranged atoms, as about half of those in a test of junctions did.", "warnings": ["Nothing tests whether the two crystals would react, or whether this interface could be grown. Other faces, endings or oxygen contents can give very different values."], "caution": "Some of these results are doubtful; see the notes after them.", "substrate": {"formula": "Cs", "space_group": "Im-3m", "lattice_lengths_A": [6.161, 6.161, 6.161], "face": "(100)", "cells_in_the_ending": 1, "outer_planes_before_relaxing": "Cs, Cs at 3.1 Å", "bare_work_function_eV": 2.04}, "film": {"formula": "Rh2P", "space_group": "Fm-3m", "lattice_lengths_A": [5.498, 5.498, 5.498], "face": "(100)", "cells_in_the_ending": 1, "outer_planes_before_relaxing": "Rh₂, P at 1.4 Å, Rh₂ at 2.7 Å", "bare_work_function_eV": 4.62}, "fit": "5 cells of Rh₂P(100) on 2 of Cs(100), with [031] along [01-1], in 75.9 Å² and 83 atoms; the film is strained by +0.2% and +0.2% in the plane and +0.1% along its normal", "values": {"work_of_separation_J_per_m2": 1.25, "shortest_distance_across_A": 2.88, "contact_potential_eV": 2.58}, "standard_errors": {}, "definitions": {"work_of_separation_J_per_m2": "The energy to part the interface into two relaxed slabs, with the film still strained.", "shortest_distance_across_A": "The shortest distance between an atom of the substrate and one of the film.", "contact_potential_eV": "The film's work function less the substrate's, on the bare faces that join."}, "search": ["the learned potential PET-MAD, with D3's dispersion, relaxed 32 placings of 2 pairs of endings, and has a work of separation of 0.86 J/m² for this one", "Rh₂P ends, before relaxing and in one cell of its face, in Rh₂, P at 1.4 Å, Rh₂ at 2.7 Å"], "other_endings": ["in the same DFT with Rh₂P ending in P, Rh₂ at 1.4 Å, P at 2.7 Å, which ranks 0.34 J/m² behind: contact potential +2.82 eV and work of separation 0.92 J/m²"], "bonding": "shortest distance across 2.88 Å (Rh–Cs, the film's atom first); contacts within 1.17 times their covalent radii and 0.7 Å of both atoms' shortest: Rh–Cs 14.5 per nm² at 2.88–3.65 Å", "structure": {"cell_A": [[6.161, 6.161, 0.0], [-6.161, 6.161, 0.0], [0.0, 0.0, 38.4]], "symbols": "Cs Cs Cs Cs Cs Cs Cs Cs P Rh Rh P Rh Rh P Rh Rh P Rh Rh P Rh Rh P Rh Rh P Rh Rh P Rh Rh P Rh Rh P Rh Rh P Rh Rh P Rh Rh P Rh Rh P Rh Rh P Rh Rh P Rh Rh P Rh Rh P Rh Rh P Rh Rh P Rh Rh P Rh Rh P Rh Rh P Rh Rh P Rh Rh P Rh Rh", "substrate_atoms": 8, "positions_from_the_learned_potential_A": [[-3.08, 9.24, 6.98], [0.0, 6.16, 10.05], [3.05, 3.11, 13.2], [-0.03, 0.15, 16.62], [3.08, 9.24, 6.98], [0.0, 12.32, 10.05], [3.04, 9.27, 13.2], [-0.04, 6.23, 16.6], [-0.68, 10.68, 31.42], [-0.06, 0.2, 30.22], [1.17, 10.06, 30.22], [4.25, 6.98, 28.84], [3.64, 5.13, 27.48], [-0.06, 0.2, 27.48], [-0.67, 10.67, 26.11], [-0.06, 0.2, 24.74], [3.64, 5.13, 24.74], [4.25, 6.98, 23.37], [3.64, 5.13, 22.02], [-1.29, 8.82, 22.02], [-0.67, 10.66, 20.61], [-0.06, 0.2, 19.4], [3.64, 5.1, 19.37], [-3.14, 3.28, 31.42], [-2.52, 5.13, 30.22], [-1.29, 2.67, 30.22], [-4.37, 5.75, 28.84], [1.17, 10.06, 27.48], [-2.52, 5.13, 27.48], [-3.14, 3.28, 26.11], [-2.52, 5.13, 24.74], [1.17, 10.06, 24.74], [-4.37, 5.75, 23.37], [1.18, 10.06, 22.02], [2.41, 7.6, 22.02], [-3.13, 3.29, 20.59], [-2.6, 5.16, 19.36], [1.15, 9.97, 19.36], [-1.91, 6.98, 31.42], [-1.29, 8.83, 30.22], [-0.06, 6.36, 30.22], [3.02, 3.28, 28.84], [-3.76, 7.59, 27.48], [-1.29, 8.82, 27.48], [-1.91, 6.98, 26.11], [-1.29, 8.83, 24.74], [-3.76, 7.59, 24.74], [3.02, 3.28, 23.37], [-3.76, 7.59, 22.02], [-2.52, 5.13, 22.02], [-1.93, 6.98, 20.61], [-1.32, 8.83, 19.37], [-3.76, 7.64, 19.37], [1.79, 5.75, 31.42], [2.41, 7.6, 30.22], [3.64, 5.13, 30.22], [0.56, 8.21, 28.84], [-0.06, 6.36, 27.48], [2.4, 7.59, 27.48], [1.79, 5.75, 26.11], [2.41, 7.59, 24.74], [-0.06, 6.36, 24.74], [0.56, 8.21, 23.37], [-0.06, 6.36, 22.03], [1.17, 3.9, 22.02], [1.81, 5.75, 20.61], [2.5, 7.57, 19.37], [-0.05, 6.39, 19.4], [0.56, 2.05, 31.42], [1.17, 3.9, 30.22], [-3.76, 7.6, 30.22], [-0.68, 4.52, 28.84], [-1.29, 2.66, 27.48], [1.17, 3.9, 27.48], [0.56, 2.05, 26.11], [1.17, 3.9, 24.74], [-1.29, 2.66, 24.74], [-0.68, 4.51, 23.37], [-1.29, 2.67, 22.02], [-0.06, 0.2, 22.03], [0.55, 2.07, 20.61], [1.21, 3.9, 19.37], [-1.26, 2.76, 19.36]], "relaxed_positions_A": [[-3.08, 9.24, 6.98], [0.0, 6.16, 10.05], [3.37, 3.6, 16.15], [0.72, 0.13, 16.16], [3.08, 9.24, 6.98], [0.0, 12.32, 10.05], [1.97, 7.95, 16.15], [-1.06, 4.82, 16.17], [-0.65, 10.74, 31.03], [-0.03, 0.26, 29.82], [1.2, 10.12, 29.82], [4.28, 7.04, 28.44], [3.66, 5.19, 27.08], [-0.03, 0.26, 27.08], [-0.65, 10.74, 25.72], [-0.03, 0.26, 24.34], [3.66, 5.19, 24.34], [4.28, 7.04, 22.98], [3.67, 5.19, 21.62], [-1.27, 8.89, 21.62], [-0.64, 10.73, 20.2], [-0.05, 0.3, 18.98], [3.67, 5.19, 18.93], [-3.11, 3.34, 31.03], [-2.5, 5.19, 29.82], [-1.26, 2.73, 29.82], [-4.35, 5.81, 28.44], [1.2, 10.12, 27.08], [-2.5, 5.19, 27.08], [-3.11, 3.34, 25.72], [-2.5, 5.19, 24.34], [1.2, 10.12, 24.34], [-4.35, 5.81, 22.98], [1.2, 10.12, 21.62], [2.44, 7.66, 21.62], [-3.11, 3.37, 20.2], [-2.56, 5.24, 18.94], [1.21, 10.14, 18.93], [-1.88, 7.04, 31.03], [-1.26, 8.89, 29.82], [-0.03, 6.43, 29.82], [3.05, 3.34, 28.44], [-3.73, 7.65, 27.08], [-1.27, 8.89, 27.08], [-1.88, 7.04, 25.72], [-1.26, 8.89, 24.34], [-3.73, 7.66, 24.34], [3.05, 3.34, 22.98], [-3.73, 7.66, 21.62], [-2.49, 5.2, 21.62], [-1.88, 7.05, 20.2], [-1.21, 8.87, 18.94], [-3.71, 7.73, 18.94], [1.82, 5.81, 31.03], [2.43, 7.66, 29.82], [3.66, 5.19, 29.82], [0.58, 8.27, 28.44], [-0.03, 6.42, 27.08], [2.43, 7.65, 27.08], [1.82, 5.81, 25.72], [2.43, 7.66, 24.34], [-0.03, 6.42, 24.34], [0.58, 8.27, 22.98], [-0.03, 6.42, 21.62], [1.2, 3.96, 21.63], [1.83, 5.79, 20.2], [2.48, 7.65, 18.97], [-0.01, 6.44, 18.95], [0.58, 2.11, 31.03], [1.2, 3.96, 29.82], [-3.73, 7.66, 29.82], [-0.65, 4.58, 28.44], [-1.27, 2.73, 27.08], [1.2, 3.96, 27.08], [0.58, 2.11, 25.72], [1.2, 3.96, 24.34], [-1.26, 2.73, 24.34], [-0.65, 4.58, 22.98], [-1.26, 2.74, 21.62], [-0.03, 0.27, 21.63], [0.59, 2.15, 20.2], [1.19, 3.98, 18.92], [-1.25, 2.79, 18.93]], "largest_force_eV_per_A": 0.092}, "notes_on_the_results": {"warnings": ["The interface has rearranged, moving an atom of Cs in Cs by 3.5 Å. The work includes that, and another search could end elsewhere."]}, "run_times": ["structure search with the learned potential PET-MAD and D3 (83 atoms): 164 s on 16 vCPUs (AMD EPYC).", "r²SCAN+rVV10 relaxation of a slab in our DFT code, 3 runs (8 to 83 atoms): 21 to 2,493 s each on 16 vCPUs (AMD EPYC).", "r²SCAN+rVV10 single point of a slab in our DFT code, 2 runs (8 to 83 atoms): 40 to 551 s each on 16 vCPUs (AMD EPYC, Intel Xeon).", "r²SCAN+rVV10 relaxation of a slab in our DFT code, 2 runs (75 atoms): 42 to 47 s each on 16 vCPUs (AMD EPYC).", "r²SCAN+rVV10 single point of a slab in our DFT code, 3 runs (75 to 83 atoms): 71 to 132 s each on 16 vCPUs (AMD EPYC).", "r²SCAN+rVV10 relaxation of a slab in our DFT code (83 atoms): 748 s on 16 vCPUs (AMD EPYC)."]}